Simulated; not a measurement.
{"formula": "Rb2Au2PaTe4", "space_group": "C2/m", "property": "refractive index and optical absorption", "method": {"name": "r²SCAN+rVV10 by independent particles, moved to HSE06's gap, without excitons, local fields, phonons or spin–orbit coupling", "program": "dft", "known_error": "We have no test on magnets, and in our tests on 54 other crystals with direct gaps over 1.2 eV, it missed the refractive index measured below the gap by 3% on average."}, "notes": ["Spin–orbit coupling, which is left out, splits a partly filled f shell, and may change the gap and this spectrum markedly.", "The onsets share the error of HSE06's gap. We have no test on such magnets, and in our tests on four magnetic dioxides of actinides HSE06 missed the measured gap by 0.3 eV on average.", "The remaining notes are on the crystal's structure and ground state.", "Few compounds of Pa have been made, so a missing competing phase is likelier than usual.", "A partly filled 5f shell has several states in r²SCAN, and a calculation can end in one that is up to 0.1 eV per atom above the lowest, with another gap and another ranking of the magnetic orders.", "Spin–orbit coupling, which is left out, splits the 5f bands of protactinium, and may change the band gap markedly.", "With moments on an open 5f shell, the gap in r²SCAN+rVV10 was typically one to two thirds of HSE06's in our tests, both without spin–orbit coupling, which may narrow them.", "r²SCAN+rVV10 can choose the wrong magnetic order, or give one to a crystal that really has none."], "caution": "Some of these results are doubtful; see the notes after them.", "structure": {"cell": {"a": 17.81, "b": 4.586, "c": 8.172, "beta": 112.03}, "sites": [["Rb", "4i", 0.1422, 0, 0.5966], ["Au", "4i", 0.3682, 0, 0.78], ["Pa", "2a", 0, 0, 0], ["Te", "4i", 0.1936, 0, 0.1526], ["Te", "4i", 0.4841, 0, 0.2472]], "relaxed_in": "r²SCAN+rVV10", "starting_structure": "a calculated one from the Alexandria database"}, "values": {"refractive_index_at_long_wavelengths": 2.69, "electronic_permittivity": 7.22, "refractive_index_at_589_nm": 3.0, "refractive_index_at_589_nm_by_polarisation": {"at 34° from c": 2.73, "along b": 3.1, "at 12° from a": 3.16}, "birefringence_at_long_wavelengths": 0.488, "birefringence_at_589_nm": 0.431, "abbe_number": null, "onset_of_direct_absorption_at_1_per_μm_eV": 1.6, "onset_above_band_gap_eV": 0.26, "onset_of_direct_absorption_at_10_per_μm_eV": 2.53, "direct_absorption_at_589_nm_per_μm": 3.3, "efficiency_of_an_ideal_solar_cell_0.5_μm_thick_by_direct_absorption_percent": 23.6}, "ground_state": {"method": "r²SCAN+rVV10", "program": "dft", "energy_above_hull_meV_per_atom": 23, "magnetic_order": "antiferromagnetic", "kind_of_order_is_decided_in_this_method": false}, "notes_on_the_results": {"notes": ["Every transition is moved up by 0.75 eV, which makes the least direct gap 1.34 eV, as in HSE06. That is also its band gap.", "The transition across r²SCAN+rVV10's least direct gap is forbidden or nearly so: its Kane energy 2|p|²/m is under 0.01 eV. The first transition at that point whose mean Kane energy is 1 eV or more lies 2.10 eV higher.", "Some polarisation reaches 1 per μm at 1.50 eV, and at 2.29 eV all of them do, a spread of 0.79 eV. The first polarisation lies at 55° from a and the last at 38° from c, 19° apart. In between, the strongest absorption falls back to 1.4 per μm, at 1.73 eV.", "Up to 8 eV, the mean ε₂, smoothed by 0.1 eV, has peaks of 9.0 at 3.8 eV, 9.6 at 4.4 eV and 6.2 at 6.5 eV.", "Light of 589 nm lies above the direct gap, so the index there is the real part of a complex one, which we haven't tested and which can change fast with the wavelength. The mean index rises by 0.3620 from 656 to 486 nm, for an Abbe number of 5.5, which doesn't count, since the crystal absorbs at or near those wavelengths.", "Sunlight (AM1.5G) offers 35.0 mA/cm² above the band gap of 1.34 eV, of which a film 500 nm thick on a mirror, with no reflection at its front, absorbs 24.8. With only the radiative loss of a perfect absorber with that gap, a film's efficiency would be 23.6%. That is as uncertain as the absorption near the edge.", "The shift exceeds the gap that it corrects, so the strength of the absorption near the edge is uncertain. Where that absorption is strong, the index is uncertain too, even at long wavelengths. In a magnet one shift for all transitions is crude, and those within an ion's own shell, which colour many such crystals, are missing. With Pa, spin–orbit coupling could lower the edge by anything from almost nothing to about 1.2 eV, and no value from this spectrum is corrected for that. If p, d or f levels of Au, Pa and Te form a band edge, spin–orbit coupling mixes them, which can brighten a weak or forbidden transition, though not one that parity forbids, and can shrink the spread between polarisations. r²SCAN+rVV10 misplaces the f levels of Pa, so the transitions from or to them are unreliable.", "The remaining notes are on the crystal's structure and ground state.", "The ground state's moments on protactinium are the spins alone, without the orbital moments that spin–orbit coupling brings. The real moments on protactinium, and their order, may be quite different, or they may vanish.", "The magnetic order is undecided, since the lowest states are too close to rank with confidence."]}, "run_times": {"this_property": ["HSE06 single point with band energies, 2 runs (18 atoms, 24 k-points, bands at 4 k-points, spin-polarised): 23 to 35 min each on 32 vCPUs.", "PBEsol+U single point, 2 runs (18 atoms, 5 k-points, spin-polarised): 23 s to 5.5 min each on 4 vCPUs (Intel Xeon).", "PBEsol+U search for the lowest filling of the orbitals (18 atoms, 5 k-points, spin-polarised, light settings): 5.0 min on 4 vCPUs (Intel Xeon).", "r²SCAN+rVV10 single point with independent-particle optics, 2 runs (18 atoms, 180 k-points, spin-polarised): 8.4 min (1 k-point for the optics, 54 empty bands) and 1.8 h (130 empty bands, k·p interpolation between the k-points) on 16 vCPUs (Intel Xeon).", "Together these used 62 vCPU-hours."]}}